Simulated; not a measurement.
{"material": "AlN with Mg on 8.33% of the cation sites and Zr on 8.33% of the cation sites, as a (0001) film at -1% biaxial strain", "wanted": "its permittivity, stiffness and piezoelectric constants", "series": ["AlN with 4 Mg on cation sites and 4 X on cation sites, in a cell of 48 formula units, as a film at -1% strain: the element X changes", "AlN with 4 Mg on cation sites and 4 Zr on cation sites, in a cell of 48 formula units, as a film: the strain changes", "AlN with 4 X on cation sites and 4 Zr on cation sites, in a cell of 48 formula units, as a film at -1% strain: the element X changes", "AlN with n Mg on cation sites and n Zr on cation sites, in a cell of 48 formula units, as a film at -1% strain: the number n changes"], "method": "Plane-wave PAW DFT in our DFT code, at 0 K, in a neutral periodic cell of 48 formula units, Al40Mg4Zr4N48, with a smooth cutoff centred at 570 eV (510 in HSE06). Structures were searched with the learned potential PET-MAD, and relaxed on the forces of r²SCAN+rVV10. The cations are in one fixed quasi-random arrangement. The film is a bulk cell with no surfaces, whose plane is held at this strain from the same composition's stress-free wurtzite phase (positive is tensile). Its height is free. Values in r²SCAN, PBEsol and LDA are each relaxed again in that functional, on its own lattice. Gaps are between the last filled and the first empty level on four k-points that include Γ, after a search for lower electronic states, and HSE06's are on the r²SCAN+rVV10 structures. Optical permittivities and Born charges are by perturbation theory, on k-points that our DFT code refines. The ions' harmonic response, the stiffness and the Berry phases are by finite differences on the k-point (¼, ¼, ¼).", "definitions": "Permittivities are relative and at fixed strain, stiffnesses are at fixed field, and piezoelectric constants are the proper ones. All are those of one domain, with no part from moving walls, hopping defects or a change of phase. Axis 3 is c, from a cation to the anion that it bonds along c, and the tensors are averaged about it. d33f = e33/C33 and e31f = e31 − e33·C13/C33 are a clamped film's, kt² = e33²/(e33² + ε₀·ε33·C33), and the sound speed is the longitudinal one at open circuit. Stiffnesses are the slopes of the stress in the strained state, and C13 is that of σ3. The effective polar frequency is that at which one vibration with all the Born charges' strength would give the ions' part of the permittivity. The shifts are means along axis 3, for a field or a strain along it, and linearity is tested only there. Coordinations are Hoppe's effective ones.", "known_errors": ["Mean errors of r²SCAN+rVV10 against measurements at room temperature, with marks that were set beforehand: undoped wurtzites' stiffness, 5% on 15 values (mark 10%); undoped wurtzites' piezoelectric constants, 17% on 6 values (mark 20%); undoped wurtzites' static permittivity, 8% on 5 values (mark 15%); AlScN's stiffness, 5% on 14 values (mark 10%) and 8% on 6 changes with doping (mark 50%); AlScN's piezoelectric constants e, 10% on 11 values (mark 20%) and 22% on 2 changes with doping (mark 50%); AlScN's piezoelectric constants d, 13% on 7 values (mark 30%); d33 in wurtzite alloys other than AlScN, 57% on 4 values (mark 30%), which misses; their gain in d33, 37% on 6 changes with doping (mark 50%); AlN alloys' coupling, 36% on 7 values (mark 30%) and 65% on 2 changes with doping (mark 50%), which misses; AlN alloys' sound speed, 6% on 5 values (mark 7%) and 20% on 3 changes with doping (mark 50%); AlN alloys' static permittivity, 19% on 8 values (mark 20%); wurtzites' optical permittivity, 12% on 11 values (mark 10%) and 37% on 5 changes with doping (mark 50%), which misses.", "For AlN and its alloys alone, the sizes were off by these amounts: static permittivity −35 to +15% (9 values); constants e −13 to +24% (14 values); constants d −22 to +28% (9 values); coupling −4 to +94% (7 values); stiffness −16 to +14% (19 values); optical permittivity −6 to −3% (3 values).", "Most alloys' measured values are films' or resonators', and laboratories differ by up to about half, so that error may not all be the method's. Strained films, GaN's piezoelectric constants and hosts other than AlN, GaN and ZnO weren't checked against measurements.", "Against denser k-meshes, in three alloys, the semilocal permittivities, stiffnesses and e33 moved by 0.2% at most, and the shears' e by under 2%.", "In 8 polar cells VASP, along our DFT code's patterns of shifts, differed on average by 12.6% in the ions' part of ε33, 1.2% in e33 and 0.3% in C33.", "In 12 nitride alloys, the standard deviation between two or three quasi-random arrangements was 0 to 8% in e33, 1 to 12% in d33f and 0 to 5% in ε33."], "phases": {"wurtzite": {"static_permittivity_33": {"r²SCAN+rVV10": 10.82, "r²SCAN": 10.86, "PBEsol": 11.61, "LDA": 11.33}, "static_permittivity_11": {"r²SCAN+rVV10": 8.47, "r²SCAN": 8.49, "PBEsol": 9.02, "LDA": 8.84}, "optical_permittivity_33": {"r²SCAN+rVV10": 4.81, "r²SCAN": 4.79, "PBEsol": 5.27, "LDA": 5.18}, "optical_permittivity_11": {"r²SCAN+rVV10": 4.56, "r²SCAN": 4.54, "PBEsol": 4.97, "LDA": 4.89}, "e33_C_per_m2": {"r²SCAN+rVV10": 1.69, "r²SCAN": 1.64, "PBEsol": 1.77, "LDA": 1.85}, "e31_C_per_m2": {"r²SCAN+rVV10": -0.72, "r²SCAN": -0.7, "PBEsol": -0.75, "LDA": -0.78}, "e15_C_per_m2": {"r²SCAN+rVV10": -0.41, "r²SCAN": -0.39, "PBEsol": -0.42, "LDA": -0.44}, "d33f_pm_per_V": {"r²SCAN+rVV10": 5.11, "r²SCAN": 4.95, "PBEsol": 5.83, "LDA": 5.85}, "e31f_C_per_m2": {"r²SCAN+rVV10": -1.32, "r²SCAN": -1.27, "PBEsol": -1.43, "LDA": -1.5}, "thickness_coupling_kt2_percent": {"r²SCAN+rVV10": 8.3, "r²SCAN": 7.8, "PBEsol": 9.1, "LDA": 9.7}, "C33_GPa": {"r²SCAN+rVV10": 331, "r²SCAN": 331, "PBEsol": 304, "LDA": 317}, "C11_GPa": {"r²SCAN+rVV10": 368, "r²SCAN": 367, "PBEsol": 342, "LDA": 358}, "C12_GPa": {"r²SCAN+rVV10": 154, "r²SCAN": 151, "PBEsol": 149, "LDA": 157}, "C13_GPa": {"r²SCAN+rVV10": 118, "r²SCAN": 115, "PBEsol": 117, "LDA": 124}, "C44_GPa": {"r²SCAN+rVV10": 102, "r²SCAN": 103, "PBEsol": 93, "LDA": 96}, "sound_speed_along_c_km_per_s": {"r²SCAN+rVV10": 10.08, "r²SCAN": 10.06, "PBEsol": 9.73, "LDA": 9.86}, "gap_eV": {"r²SCAN+rVV10": 2.96, "r²SCAN": 2.98, "PBEsol": 2.56, "LDA": 2.55, "HSE06": 3.76}, "lattice_constants_A": {"r²SCAN+rVV10": [3.142, 5.041], "r²SCAN": [3.146, 5.049], "PBEsol": [3.151, 5.047], "LDA": [3.126, 5.005]}, "what_explains_them_in_r²SCAN+rVV10": {"c_over_a": 1.604, "mean_u": 0.3829, "least_and_most_buckling_of_a_column_A": [0.36, 0.66], "volume_per_cation_site_A3": 21.56, "density_g_per_cm3": 3.553, "by_element": {"Al": {"coordination": 4.0, "bond_A": 1.888, "bader_charge_e": 2.5, "born_charge_11_33_e": [2.56, 2.71], "shift_against_N_pm_per_MV_per_cm": 0.23, "shift_against_N_pm_per_percent_of_strain": 0.88}, "Mg": {"coordination": 4.0, "bond_A": 2.043, "bader_charge_e": 1.69, "born_charge_11_33_e": [1.83, 2.06], "shift_against_N_pm_per_MV_per_cm": 0.28, "shift_against_N_pm_per_percent_of_strain": 1.36}, "Zr": {"coordination": 4.0, "bond_A": 2.048, "bader_charge_e": 2.28, "born_charge_11_33_e": [3.83, 4.16], "shift_against_N_pm_per_MV_per_cm": 0.41, "shift_against_N_pm_per_percent_of_strain": 2.17}, "N": {"coordination": 3.9, "bond_A": 1.906, "bader_charge_e": -2.41, "born_charge_11_33_e": [-2.61, -2.78]}}, "mean_stress_in_the_plane_GPa": -4.3, "effective_polar_frequency_11_33_per_cm": [649, 558], "ions'_part_of_the_permittivity_33": {"linear": 6.01, "between fields of ±1 MV/cm": 6.0}, "with_the_ions_clamped": {"e33_C_per_m2": -0.51, "C33_GPa": 446}, "ions'_part_of_e33_C_per_m2": {"linear": 2.2, "between strains of ±0.5%": 2.2}}}}, "changes": {"from": "AlN with Mg on 8.33% of the cation sites and Zr on 8.33% of the cation sites, as a (0001) film at 0% biaxial strain", "the wurtzite phase's static permittivity along c": {"r²SCAN+rVV10": -0.32, "r²SCAN": -0.31, "PBEsol": -0.37, "LDA": -0.35, "methods_agree_on_the_sign": "yes"}, "the wurtzite phase's e33, in C/m²": {"r²SCAN+rVV10": -0.23, "r²SCAN": -0.22, "PBEsol": -0.24, "LDA": -0.25, "methods_agree_on_the_sign": "yes"}, "the wurtzite phase's d33 with its plane clamped, in pm/V": {"r²SCAN+rVV10": -1.2, "r²SCAN": -1.16, "PBEsol": -1.44, "LDA": -1.43, "methods_agree_on_the_sign": "yes"}, "the wurtzite phase's thickness coupling kt², in %": {"r²SCAN+rVV10": -2.6, "r²SCAN": -2.5, "PBEsol": -3.0, "LDA": -3.2, "methods_agree_on_the_sign": "yes"}, "the wurtzite phase's C33, in GPa": {"r²SCAN+rVV10": 27, "r²SCAN": 27, "PBEsol": 27, "LDA": 29, "methods_agree_on_the_sign": "yes"}}, "r²SCAN+rVV10_structure_of_the_wurtzite_phase": {"cell_A": [[9.427, 0.0, 0.0], [0.0, 10.886, 0.0], [0.0, 0.0, 10.082]], "fractional_positions": {"Al": "0.9995 0.9998 0.9977; 0.1656 0.2465 0.9978; 0.0018 0.1612 0.2506; 0.1643 0.4075 0.2487; 0.9987 0.9986 0.5014; 0.1630 0.2448 0.5016; 0.9996 0.1653 0.7497; 0.1638 0.4117 0.7528; 0.0055 0.5027 0.9940; 0.1597 0.7559 0.9947; 0.0019 0.6731 0.2541; 0.1626 0.9258 0.2516; 0.9964 0.5007 0.5089; 0.1608 0.7587 0.5051; 0.0004 0.6685 0.7494; 0.1651 0.9199 0.7502; 0.3326 0.0003 0.9966; 0.5014 0.2481 0.9990; 0.3318 0.1680 0.2493; 0.5016 0.4023 0.2480; 0.5031 0.2426 0.5015; 0.3342 0.1630 0.7498; 0.3325 0.4918 0.0007; 0.4995 0.7558 0.9895; 0.5010 0.9300 0.2543; 0.5028 0.7587 0.5110; 0.4984 0.9199 0.7506; 0.8324 0.2456 0.9922; 0.6662 0.1588 0.2523; 0.6693 0.9978 0.5017; 0.8333 0.2451 0.5065; 0.6650 0.1651 0.7495; 0.8350 0.4162 0.7544; 0.6630 0.4990 0.9902; 0.8388 0.7534 0.9924; 0.8367 0.9237 0.2523; 0.6723 0.4982 0.5138; 0.8369 0.7526 0.5084; 0.6696 0.6695 0.7511; 0.8355 0.9180 0.7508", "Mg": "0.3323 0.0028 0.4992; 0.5016 0.4096 0.7535; 0.3306 0.6698 0.7579; 0.6672 0.0003 0.9966", "Zr": "0.3270 0.6708 0.2281; 0.3329 0.4954 0.4966; 0.8383 0.4122 0.2448; 0.6685 0.6751 0.2493", "N": "0.9992 0.0025 0.1876; 0.1616 0.2470 0.1874; 0.9970 0.1648 0.4396; 0.1468 0.4100 0.4355; 0.9988 0.0026 0.6890; 0.1647 0.2479 0.6906; 0.0001 0.1660 0.9384; 0.1659 0.4134 0.9422; 0.0156 0.5101 0.1853; 0.1497 0.7638 0.1849; 0.9986 0.6641 0.4419; 0.1537 0.9147 0.4347; 0.0004 0.4995 0.6958; 0.1549 0.7572 0.6895; 0.0011 0.6656 0.9380; 0.1650 0.9190 0.9409; 0.3311 0.0028 0.1914; 0.5034 0.2417 0.1900; 0.3316 0.1835 0.4335; 0.5204 0.4101 0.4370; 0.3304 0.9991 0.7007; 0.4994 0.2359 0.6847; 0.3327 0.1681 0.9420; 0.4979 0.4155 0.9552; 0.3335 0.4816 0.1996; 0.5014 0.7699 0.1801; 0.3336 0.6805 0.4398; 0.5117 0.9132 0.4380; 0.3215 0.4941 0.6914; 0.5102 0.7546 0.6942; 0.3293 0.6633 0.9746; 0.4887 0.9142 0.9358; 0.6701 0.9984 0.2006; 0.8340 0.2361 0.1848; 0.6711 0.1647 0.4410; 0.8343 0.4150 0.4499; 0.6699 0.9993 0.6914; 0.8343 0.2510 0.6933; 0.6661 0.1780 0.9342; 0.8367 0.4177 0.9495; 0.6559 0.4966 0.1833; 0.8466 0.7578 0.1852; 0.6686 0.6647 0.4532; 0.8350 0.9140 0.4418; 0.6783 0.5049 0.6972; 0.8354 0.7509 0.6937; 0.6682 0.6680 0.9462; 0.8454 0.9124 0.9354"}}, "run_times": ["one phase's search with PET-MAD, and its r²SCAN+rVV10 relaxations in our DFT code (96 atoms): 162 s on 4 vCPUs (AMD EPYC).", "one phase's search with PET-MAD, and its r²SCAN+rVV10 relaxations in our DFT code (96 atoms): 140 s on 8 vCPUs (AMD EPYC).", "one phase's r²SCAN+rVV10 relaxations in our DFT code as a clamped film, with starts and steps from PET-MAD (96 atoms): 94 s on 8 vCPUs (Intel Xeon).", "r²SCAN+rVV10 relaxations and responses to fields and strains, for 1 phase, in our DFT code (96 atoms): 597 s on 16 vCPUs (Intel Xeon).", "the phases relaxed again in r²SCAN, in our DFT code, with steps from PET-MAD (96 atoms): 70 s on 8 vCPUs (Intel Xeon).", "r²SCAN relaxations and responses to fields and strains, for 1 phase, in our DFT code (96 atoms): 437 s on 16 vCPUs (Intel Xeon).", "the phases relaxed again in PBEsol, in our DFT code, with steps from PET-MAD (96 atoms): 64 s on 8 vCPUs (AMD EPYC).", "PBEsol relaxations and responses to fields and strains, for 1 phase, in our DFT code (96 atoms): 334 s on 16 vCPUs (Intel Xeon).", "the phases relaxed again in LDA, in our DFT code, with steps from PET-MAD (96 atoms): 52 s on 8 vCPUs (AMD EPYC).", "LDA relaxations and responses to fields and strains, for 1 phase, in our DFT code (96 atoms): 199 s on 16 vCPUs (AMD EPYC).", "HSE06 single points in our DFT code, with a search for lower electronic states (96 atoms): 105 s on 16 vCPUs (Intel Xeon)."]}